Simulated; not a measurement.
{"formula": "NaH6TeO6F", "space_group": "R3", "property": "lattice thermal conductivity", "of": {"temperature_K": 300}, "method": {"name": "the phonons' Boltzmann equation with three-phonon, four-phonon and isotope scattering, and wave-like tunnelling between branches, on forces from r²SCAN+rVV10", "program": "The DFT code, phono3py 4.13 and FourPhonon 1.3, with our own scripts for the force constants", "known_error": "In our test of r²SCAN+rVV10 near 300 K on 14 crystals of layers or chains, and none of molecules, it was typically a factor of 1.4 from the measured value, and mostly too high. None of those was a metal or a magnet, or held hydrogen."}, "notes": ["The crystal is taken as perfectly ordered, and any mixing of its elements on one kind of site, as in a solid solution, would usually lower the conductivity, and greatly if their masses differ widely.", "The conductivity is a mean over directions, for the perfect lattice as it is at 0 K, whether or not that survives to this temperature.", "The force constants were fitted to the forces in 92 randomly displaced supercells, with Born charges found by perturbation theory with r²SCAN.", "Across weak bonds the value is the least sure: in three layered crystals, other random supercells moved it by 11 to 24%, and the ratio of the best direction to the worst by up to 37%.", "The strongest bonds set the cubic forces' share, which says little of a loosely held atom.", "The carriers' medians are weighted by the heat that each mode carries, and that of the free path needn't be the product of the other two. These medians follow whichever modes still carry the heat, so more scattering can raise them.", "Branches are counted from the lowest at each wavevector.", "The phonons' mesh has 441 wavevectors, and a listed mode's share of the heat is that of all its equivalent wavevectors together. The modes nearest Γ also stand for the longer waves that the mesh misses, so their shares, and those of the lowest frequencies, depend on the mesh.", "Tunnelling between branches is in the conductivity, and is left out of the shares of the heat and of the medians.", "Hydrogen's zero-point motion is large, and its effect on the force constants is left out. In our test, r²SCAN gave LiH 1.5 times its measured conductivity, and NaH 3 times a pressed pellet's.", "An element's sites are numbered in the order in which the structure lists them.", "Wavevectors q are in the reciprocal axes of the conventional cell.", "The values leave out spin–orbit coupling.", "The remaining notes are on the crystal's structure and ground state.", "The gap in r²SCAN+rVV10 is typically 20 to 30% too narrow, by our tests."], "caution": "Some of these results are doubtful; see the notes after them.", "values": {"conductivity_W_per_m_K": 2.4, "conductivity_by_axis_W_per_m_K": {"a": 2.2, "b": 2.2, "c": 2.8}, "isotopically_pure_conductivity_W_per_m_K": 2.4, "conductivity_in_100_nm_grains_W_per_m_K": 2.0, "conductivity_by_axis_within_one_100_nm_grain_W_per_m_K": {"a": 1.8, "b": 1.8, "c": 2.3}, "frequency_below_which_heat_is_carried_in_100_nm_grains_cm-1": {"50%": 57, "90%": 135}, "percent_of_heat_by_the_lowest_three_branches_in_100_nm_grains": 86, "lattice_thermal_diffusivity_mm2_per_s": 0.99, "isochoric_heat_capacity_MJ_per_m3_K": 2.42, "heat_carriers": {"median_free_path_nm": 15, "median_speed_km_per_s": 2.5, "median_lifetime_ps": 6.0, "percent_of_heat_capacity_that_carries_half_the_heat": 0.91}, "frequency_below_which_heat_is_carried_cm-1": {"50%": 49, "90%": 119}, "percent_of_heat_by_frequency_cm-1": {"0 to 40": 30, "40 to 60": 32, "60 to 80": 18, "80 to 100": 7, "100 to 120": 2, "120 to 140": 2, "140 to 160": 2, "160 to 180": 1, "180 to 200": 1, "over 200": 4}, "percent_of_heat_by_branch": {"1": 34, "2": 28, "3": 26, "4": 2, "5": 2, "6": 1, "7 to 45": 6}, "modes_that_carry_the_most_heat": [{"branch": 1, "at": "q = (1/7, 0, 0)", "equivalent_wavevectors": 6, "frequency_cm-1": 21, "speed_km_per_s": 2.7, "lifetime_ps": 25, "percent_of_heat": 6.8}, {"branch": 3, "at": "q = (1/7, 0, 0)", "equivalent_wavevectors": 6, "frequency_cm-1": 41, "speed_km_per_s": 4.2, "lifetime_ps": 8.6, "percent_of_heat": 5.7}, {"branch": 2, "at": "q = (1/7, 0, 0)", "equivalent_wavevectors": 6, "frequency_cm-1": 26, "speed_km_per_s": 2.8, "lifetime_ps": 19, "percent_of_heat": 5.4}, {"branch": 3, "at": "q = (0, 0, 1/3)", "equivalent_wavevectors": 2, "frequency_cm-1": 45, "speed_km_per_s": 5.3, "lifetime_ps": 13, "percent_of_heat": 4.3}, {"branch": 3, "at": "q = (1/7, 0, 1/3)", "equivalent_wavevectors": 6, "frequency_cm-1": 58, "speed_km_per_s": 4.4, "lifetime_ps": 6.0, "percent_of_heat": 3.7}, {"branch": 1, "at": "q = (1/7, 0, 1/3)", "equivalent_wavevectors": 6, "frequency_cm-1": 29, "speed_km_per_s": 2.9, "lifetime_ps": 14, "percent_of_heat": 3.6}, {"branch": 2, "at": "q = (0, 1/7, 1/3)", "equivalent_wavevectors": 6, "frequency_cm-1": 32, "speed_km_per_s": 2.4, "lifetime_ps": 16, "percent_of_heat": 3.0}, {"branch": 1, "at": "q = (0, 1/7, 1/3)", "equivalent_wavevectors": 6, "frequency_cm-1": 24, "speed_km_per_s": 2.4, "lifetime_ps": 16, "percent_of_heat": 3.0}], "heat_capacity_weighted_anharmonic_linewidth_percent_of_frequency": 5.2, "that_linewidth_without_four_phonon_scattering_percent": 2.6, "cubic_forces_at_classical_thermal_displacements_percent_of_harmonic": 20, "four_phonon_percent_of_heat_carrying_phonons_scattering": 14, "tunnelling_percent_of_conductivity": 15}, "structure": {"cell": {"a": 5.929, "c": 13.414}, "sites": [["Na", "3a", 0, 0, 0], ["H", "9b", 0.016, 0.5404, 0.8991], ["H", "9b", 0.1091, 0.4097, 0.463], ["Te", "3a", 0, 0, 0.3715], ["O", "9b", 0.0208, 0.7391, 0.2938], ["O", "9b", 0.0978, 0.3748, 0.1196], ["F", "3a", 0, 0, 0.8214]], "relaxed_in": "r²SCAN+rVV10", "starting_structure": "a calculated one from the Materials Project"}, "ground_state": {"method": "r²SCAN+rVV10", "program": "dft", "energy_above_hull_meV_per_atom": 0, "magnetic_order": "none"}, "notes_on_the_results": {"notes": ["The conductivity would be 16% higher without four-phonon scattering, and unchanged in the relaxation-time approximation.", "Our own correction for the longest sound waves, which phono3py's mesh samples poorly, gives 15% of the conductivity.", "The grains' walls are taken to scatter every phonon. The conductivity in grains includes 0.36 W/(m K) of tunnelling, which was calculated again with the walls' scattering added to the modes' widths. The values by axis within one grain include tunnelling.", "Tunnelling isn't calculated again for the mean values without four-phonon scattering and with one isotope of each element, but is held at 0.36 W/(m K).", "By the fitted force constants, the lowest optical mode at Γ is 133 cm⁻¹, moving the atoms mostly along c, with 73% of its kinetic energy on Na and 10% on Te; and the lowest mode of the waves that double the cell, at q = (0, 1/2, 1), is 60 cm⁻¹, moving the atoms mostly perpendicular to c, with 50% of its kinetic energy on Te and 34% on O (18% on O2 and 15% on O1). A mode can be low because its atoms are heavy, so these shares needn't show which atom is held most loosely.", "At 300 K its phonons are strongly damped. Heat then also shifts their frequencies, which is left out, and can change the value by a third or more.", "The widths and the four-phonon share may be too high, and the conductivity too low, since the crystal has stiff bonds, with phonons up to 3385 cm⁻¹, and where such bonds swing, as in a molecular ion, this method can overstate four-phonon scattering.", "A separate calculation of its harmonic spectrum, by frozen waves, found no imaginary mode at its own wavevectors."]}, "run_times": {"this_property": ["Drawing of randomly displaced supercells: 2 s on 4 vCPUs (AMD EPYC).", "r²SCAN+rVV10 single point, 16 runs: from 10 s (45 atoms, 6 k-points) to 16 s (60 atoms, 4 k-points) on 4 vCPUs (AMD EPYC), summing to 3.2 min.", "r²SCAN+rVV10 single point, 80 runs: from 5 s (45 atoms, 12 k-points) to 14 s (75 atoms, 2×2×2 k-mesh) on 16 vCPUs, summing to 11 min.", "r²SCAN DFPT permittivity and Born charges with their ground state (15 atoms, 4×4×4 k-mesh, further k-points of its own for the field's response): 8 s on 16 vCPUs (AMD EPYC).", "phono3py and FourPhonon, phonon Boltzmann transport with three-phonon scattering and randomly sampled four-phonon processes, after a fit of force constants to given forces (15 atoms, 441 three-phonon q-points): 5.6 min on 16 vCPUs (AMD EPYC).", "Together these used 4.7 vCPU-hours."]}}